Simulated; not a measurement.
{"formula": "Ba2TiSi2O8", "space_group": "P4bm", "property": "surface energy and band edges", "of": {"face": "(0 0 1)", "terminations": ["half a plane of Ba, with 4 O at 1.83 Å beneath it as cut", "half a plane of Ba, with 3 O at 1.11 Å beneath it as cut"]}, "method": {"name": "r²SCAN on a slab", "program": "dft"}, "notes": ["Those differ slightly, which adds to the error of any difference between the runs, and can by itself fail a check.", "The cut leaves half of one plane on each side, and a face that ends in a whole plane can have very different values.", "The cut breaks 27.3 Ba–O (2.66 to 3.36 Å) bonds per nm², for the two new faces together.", "The slab's two sides differ, so its energy and stress are their means, and any pair of numbers is in the order of the terminations.", "The slab is bare and stoichiometric. A learned potential (PET-OMat) chose its cut.", "The remaining notes are on the crystal's structure and ground state.", "In a wide-gap oxide of Ti, V, Nb, Ta, Mo or W, the gap in r²SCAN is typically 0 to 15% below the measured edge of absorption, by our tests."], "caution": "Some of these results are doubtful; see the notes after them.", "structure": {"cell": {"a": 8.552, "c": 5.214}, "sites": [["Ba", "4c", 0.1731, 0.6731, 0], ["Ti", "2a", 0, 0, 0.4596], ["Si", "4c", 0.3719, 0.8719, 0.4831], ["O", "2a", 0, 0, 0.7833], ["O", "2b", 0.5, 0, 0.3673], ["O", "4c", 0.3736, 0.8736, 0.7884], ["O", "8d", 0.0772, 0.2073, 0.3518]], "relaxed_in": "r²SCAN", "starting_structure": "a measured one from the Crystallography Open Database", "slab": {"atoms": 78, "thickness_A": 15.6, "surface_cell": {"a": 8.55, "b": 8.55, "gamma": 90.0}}}, "values": {"mean_surface_energy_J_per_m2": null, "ionisation_energy_eV": null, "electron_affinity_eV": null}, "ground_state": {"method": "r²SCAN", "program": "dft", "energy_above_hull_meV_per_atom": 0, "magnetic_order": "none"}, "notes_on_the_results": {"notes": ["As cut, the slab has an electric field inside, from a polar cut or from charge that passes between its sides, and it wasn't relaxed. Another termination of this face needn't have one. Such a field tilts a slab's levels, and makes its energy depend on its thickness. So its figures are unreliable, and none is given as a value."], "on_the_method": {"known_error": "None applies, since it gives no value."}}, "run_times": {"this_property": ["The learned potential PET-OMat, first guess at the structure, which DFT may not use (26 atoms): 9 s on 4 vCPUs (AMD EPYC).", "The learned potential PET-OMat, screening and relaxations of candidate slabs, 6 runs: from 2.6 min (at most 128 atoms, 1 face) to 16 min (at most 128 atoms, 10 faces) on 16 vCPUs (AMD EPYC), summing to 40 min.", "r²SCAN single point, 12 runs: from 15 s (52 atoms, 6 k-points, cell with vacuum) to 16 min (130 atoms, 42 k-points, cell with vacuum) on 16 vCPUs (AMD EPYC), summing to 40 min.", "r²SCAN single point, 5 runs: from 21 s to 36 s (both of those: 26 atoms, 36 k-points) on 4 vCPUs (AMD EPYC), summing to 2.4 min.", "r²SCAN relaxation in a fixed cell, 3 runs (cell with vacuum): from 60 s (52 atoms, 8 k-points, 7 steps) to 3.4 min (104 atoms, 4 k-points, 12 steps) on 16 vCPUs (AMD EPYC), summing to 5.5 min.", "r²SCAN single point with band energies (78 atoms, 12 k-points, bands at 29 k-points, cell with vacuum): 2.5 min on 16 vCPUs (AMD EPYC).", "r²SCAN single point with band energies (26 atoms, 16 k-points, bands at 1 k-point): 16 s on 4 vCPUs (AMD EPYC).", "HSE06 single point with band energies (26 atoms, 16 k-points, bands at 5 k-points): 54 s on 16 vCPUs (AMD EPYC).", "HSE06 single point (52 atoms, 6 k-points, cell with vacuum): 11 min on 16 vCPUs (AMD EPYC).", "r²SCAN single point, 2 runs (78 atoms, cell with vacuum): 2.0 min (9 k-points) and 8.7 min (49 k-points) on 16 vCPUs (AMD EPYC).", "Together these used 29 vCPU-hours.", "These runs were for 5 cuts of its faces together."]}}